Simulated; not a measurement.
{"material": "LaIr₂ on β-Ga₂O₃(100)", "family": "contacts to zinc oxide and gallium oxide", "design": {"semiconductor": "beta-Ga2O3", "face": "(100)", "contact": "LaIr2"}, "name": "LaIr₂ on β-Ga₂O₃(100)", "semiconductor": "beta-Ga2O3", "semiconductor_face": "(100)", "contact": "LaIr2", "contact_structure": "relaxed from COD 2310884", "contact_space_group": "Fd-3m", "spin": "none, so any magnetic order is left out", "terminating_element": null, "segregated_element": null, "method": "Periodic cells of alternating semiconductor and contact, each with two interfaces and its own orientation of the contact, which takes the strain. The learned potential PET-MAD chose each cell's endings and arrangement. The DFT code then relaxed all but the semiconductor's middle in r²SCAN (PAW, 480 eV). A barrier joins r²SCAN's Fermi level to the bulk's HSE06 band edges through the electrostatic potential in that middle. It and the interface energy are means of the cell's two interfaces. The interface energy is against the bulk semiconductor and the strained contact, whose strain energy is the learned potential's, at the chemical potentials given, which are in the middle of any range that is left free, and against the pure element for any added atoms. That with no reservoir has each cell at the potentials that favour it least, of those that the two crystals allow. A relaxation has settled once its forces are under 0.12 eV/Å and the next step promises under 0.03 eV, or once they are under 0.35 eV/Å and two steps have gained under 0.03 eV.", "check_against_measurements": {"summary": "This method failed its comparison with measurements on such contacts. Against published electron barriers of 28 contacts on ZnO and β-Ga₂O₃, it was 0.57 eV off (root mean square), and 0.28 eV too low on average. The difference between two contacts was 0.75 eV off, which is worse than the 0.25 eV of predicting none, as it makes barriers vary with the metal far more than measured ones do. Compounds and interface energies are unchecked. That comparison came before the search was made to favour stoichiometric faces, and a rerun of most of its cases was still worse than predicting none. The calculated gaps of ZnO and β-Ga₂O₃ are only 2.50 and 4.19 eV, against a measured 3.35 (as quoted in Allen's thesis, University of Canterbury, 2008) and 4.88 (as quoted by Mock et al., Physical Review B 96, 245205, 2017), so hole barriers are probably too low. So these values are this method's, and aren't known to be a real contact's.", "properties": {}}, "notes": ["every interface is clean and at 0 K; the search lets the outer 3 to 4 Å of each crystal mix, which for a reactive metal can take up most or all of the contact, as that may be only 11 Å thick", "the search is short and can miss the lowest arrangement, and the barriers have no image lowering or band bending", "the k-mesh is shifted to leave out the zone's centre, so states at a band's very edge aren't sampled; a negative barrier means that the Fermi level lies in the band, and its size is rough", "in choosing the cells, any more or less O than a stoichiometric face has was priced at whichever end of the semiconductor's range of chemical potentials favours it least"], "caution": "Some of these results are doubtful; see the notes after them.", "electron_barrier_eV": 0.04, "hole_barrier_eV": 4.15, "hse06_band_gap_eV": 4.19, "interface_energy_J_per_m2": -1.41, "interface_energy_with_no_reservoir_J_per_m2": 0.09, "values_are": "means over the cells", "cells_without_a_result": 0, "barrier_standard_error_eV": 0.27, "barrier_standard_error_is": "from the 0.27 eV by which such a contact's cells usually scatter", "chemical_potentials_against_the_elements_eV": {"Ga": -2.61, "O": -1.74, "La": -1.18, "Ir": -0.59}, "cells": [{"contact_face": "(111)", "contact_strains_percent": [6.7, -3.4], "area_angstrom2": 52.9, "formula": "Ga54Ir25La18O83", "electron_barrier_eV": 0.04, "hole_barrier_eV": 4.15, "interface_energy_J_per_m2": -1.41, "rough_electron_barriers_at_the_semiconductors_upper_and_lower_faces_from_the_field_in_its_middle_eV": [0.27, -0.19], "k_mesh": [6, 4, 1], "largest_force_eV_per_angstrom": 0.044, "relaxation_settled": true, "thickest_mixed_layer_angstrom": 4.3, "contact_atoms": 43, "contact_atoms_over_3.6_angstrom_from_the_semiconductors": 23, "structure_from_the_learned_potential": {"lattice_angstrom": [[0.0, 5.808, 0.0], [-9.115, 0.0, 0.0], [-1.977, 0.051, 46.086]], "species": ["Ir", "Ir", "Ir", "Ir", "Ir", "Ir", "Ga", "La", "Ir", "La", "La", "O", "Ga", "O", "Ga", "O", "O", "O", "La", "La", "O", "O", "O", "Ga", "O", "O", "O", "O", "Ga", "Ga", "Ga", "Ga", "Ga", "O", "O", "O", "O", "O", "O", "Ga", "Ga", "Ga", "Ga", "Ga", "O", "Ga", "O", "O", "O", "O", "O", "O", "O", "O", "O", "O", "O", "Ga", "Ga", "Ga", "Ga", "Ga", "Ga", "O", "O", "O", "O", "O", "O", "Ga", "Ga", "Ga", "Ga", "Ga", "Ga", "O", "O", "O", "O", "O", "O", "O", "O", "O", "O", "O", "O", "Ga", "Ga", "Ga", "Ga", "Ga", "Ga", "O", "O", "O", "O", "O", "O", "Ga", "Ga", "Ga", "Ga", "Ga", "Ga", "O", "O", "O", "O", "O", "O", "O", "O", "O", "O", "O", "Ga", "Ga", "O", "Ga", "Ga", "Ga", "Ga", "O", "O", "O", "O", "O", "O", "Ga", "Ga", "Ga", "Ga", "Ga", "O", "O", "O", "O", "O", "O", "Ga", "La", "O", "O", "La", "O", "Ga", "Ga", "O", "O", "La", "Ir", "Ir", "Ga", "La", "La", "Ir", "Ir", "Ir", "Ir", "Ir", "Ir", "La", "La", "Ir", "Ir", "La", "La", "Ir", "Ir", "Ir", "Ir", "Ir", "Ir", "La", "La", "Ir", "Ir", "La", "La"], "cartesian_positions_angstrom": [[-5.106, 0.653, -18.874], [-7.509, 1.755, -18.808], [-2.995, 4.946, -18.76], [-0.707, 3.481, -18.706], [-0.811, 0.723, -18.655], [-5.265, 3.567, -18.678], [-7.469, 3.76, -17.418], [-3.175, 2.283, -16.858], [-9.02, 2.089, -16.49], [-1.197, 5.157, -16.148], [-6.046, 0.327, -16.082], [-3.714, 0.408, -15.418], [-7.565, 2.94, -14.658], [-2.6, 3.439, -14.474], [-1.094, 2.257, -14.363], [-6.77, 4.602, -14.37], [-6.478, 1.544, -14.054], [-1.3, 0.389, -13.755], [-3.356, 5.32, -13.362], [-8.078, 0.183, -13.056], [-8.96, 2.862, -13.007], [-4.538, 4.216, -11.141], [-1.646, 4.271, -11.145], [-0.036, 2.941, -11.073], [-4.528, 1.612, -11.111], [-7.527, 4.278, -11.054], [-1.587, 1.627, -11.063], [-7.514, 1.546, -11.015], [-6.063, 2.887, -10.79], [-3.031, 2.878, -10.721], [-1.54, 0.025, -10.074], [-4.551, 0.015, -10.064], [-7.567, -0.014, -9.899], [-0.008, 2.921, -9.068], [-3.049, 0.037, -9.037], [-0.037, 0.044, -9.041], [-6.012, 0.042, -8.992], [-6.051, 2.907, -8.917], [-3.06, 2.908, -8.869], [-7.636, 2.918, -7.93], [-1.473, 2.923, -7.9], [-4.567, 2.928, -7.787], [-3.028, 5.745, -7.042], [-0.01, 5.753, -7.041], [-7.604, 4.547, -7.102], [-6.074, 5.745, -7.019], [-1.51, 4.534, -7.046], [-4.553, 4.548, -6.981], [-7.606, 1.344, -6.956], [-1.506, 1.343, -6.935], [-4.557, 1.327, -6.894], [-3.024, 0.151, -5.082], [0.008, 0.149, -5.087], [-6.097, 0.151, -5.078], [-3.038, 2.77, -4.931], [0.0, 2.77, -4.931], [-6.076, 2.77, -4.931], [-1.519, 1.561, -4.864], [-7.596, 1.561, -4.864], [-4.557, 1.561, -4.864], [-3.038, 4.38, -4.054], [0.0, 4.38, -4.054], [-6.076, 4.38, -4.054], [-1.519, 4.423, -3.02], [-7.596, 4.423, -3.02], [-4.557, 4.423, -3.02], [-1.519, 1.426, -2.931], [-7.596, 1.426, -2.931], [-4.557, 1.426, -2.931], [0.0, 1.469, -1.897], [-6.076, 1.469, -1.897], [-3.038, 1.469, -1.897], [-1.519, 4.288, -1.087], [-7.596, 4.288, -1.087], [-4.557, 4.288, -1.087], [0.0, 3.079, -1.02], [-6.076, 3.079, -1.02], [-3.038, 3.079, -1.02], [0.0, 5.69, -0.913], [-6.076, 5.69, -0.913], [-3.038, 5.69, -0.913], [-1.519, 4.504, 0.913], [-7.596, 4.504, 0.913], [-4.557, 4.504, 0.913], [-1.519, 1.308, 1.02], [-7.596, 1.308, 1.02], [-4.557, 1.308, 1.02], [0.0, 0.099, 1.087], [-6.076, 0.099, 1.087], [-3.038, 0.099, 1.087], [-1.519, 2.918, 1.897], [-7.596, 2.918, 1.897], [-4.557, 2.918, 1.897], [0.0, 2.961, 2.931], [-6.076, 2.961, 2.931], [-3.038, 2.961, 2.931], [0.0, 5.772, 3.02], [-6.076, 5.772, 3.02], [-3.038, 5.772, 3.02], [-7.596, 0.006, 4.054], [-4.557, 0.006, 4.054], [-1.519, 0.006, 4.054], [0.0, 2.826, 4.864], [-6.076, 2.826, 4.864], [-3.038, 2.826, 4.864], [-7.596, 1.616, 4.931], [-4.557, 1.616, 4.931], [-1.519, 1.616, 4.931], [-7.589, 4.236, 5.069], [-4.546, 4.236, 5.07], [-1.536, 4.239, 5.078], [-9.11, 3.062, 6.894], [-6.059, 3.042, 6.908], [-3.06, 3.042, 6.944], [-6.059, 5.689, 6.99], [-9.112, 5.651, 7.022], [-1.532, 4.46, 7.019], [-7.57, 4.468, 7.017], [-3.061, 5.665, 7.098], [-4.575, 4.452, 7.027], [-0.016, 1.476, 7.83], [-6.013, 1.468, 7.902], [-3.071, 1.48, 7.963], [-7.59, 1.465, 8.88], [-1.5, 1.494, 8.951], [-1.51, 4.328, 8.967], [-7.53, 4.335, 8.975], [-4.648, 4.354, 9.014], [-4.568, 1.484, 9.092], [-3.082, 4.415, 9.882], [-9.066, 4.402, 9.902], [-6.1, 4.323, 10.114], [-7.609, 1.502, 10.737], [-1.493, 1.521, 10.878], [-9.078, 2.821, 10.946], [-2.94, 0.114, 11.008], [-9.111, 0.118, 11.036], [-3.016, 2.914, 11.05], [-6.132, 2.75, 11.152], [-6.217, 0.086, 11.18], [-4.521, 1.512, 11.154], [-1.58, 4.405, 12.627], [-1.476, 1.71, 12.874], [-4.484, 1.158, 13.082], [-6.284, 5.37, 13.686], [-8.661, 3.949, 13.775], [-2.944, 1.368, 14.169], [-0.258, 2.206, 14.318], [-7.894, 1.031, 14.424], [-2.421, 5.311, 14.484], [-0.067, 5.028, 15.842], [-1.79, 2.24, 16.288], [-5.96, 4.627, 16.365], [-4.406, 2.438, 16.492], [-7.435, 2.028, 16.724], [-3.197, 5.236, 16.753], [-5.379, 0.761, 18.444], [-7.672, 5.093, 18.48], [-0.76, 3.566, 18.473], [-0.773, 0.847, 18.47], [-3.063, 2.233, 18.667], [-5.379, 3.644, 18.707], [-7.699, 2.187, 20.156], [-3.096, 5.115, 20.171], [-4.72, 2.144, 20.782], [-0.15, 5.116, 20.684], [-6.268, 5.079, 21.266], [-1.688, 2.2, 21.32], [-4.035, 0.68, 22.958], [-8.589, 3.651, 22.945], [-4.029, 3.621, 22.941], [-8.596, 0.703, 22.96], [-6.308, 2.15, 22.958], [-1.742, 5.066, 22.988], [-6.374, 5.048, 24.568], [-1.777, 2.129, 24.64], [-3.345, 5.014, 25.178], [-7.892, 2.202, 25.124], [-4.885, 2.136, 25.719], [-0.389, 5.009, 25.848]]}, "structure_relaxed_in_r2scan": {"lattice_angstrom": [[0.0, 5.808, 0.0], [-9.115, 0.0, 0.0], [-1.954, 0.013, 46.057]], "species": ["Ir", "Ir", "Ir", "Ir", "Ir", "Ir", "Ga", "La", "Ir", "La", "La", "O", "Ga", "O", "Ga", "O", "O", "O", "La", "La", "O", "O", "O", "Ga", "O", "O", "O", "O", "Ga", "Ga", "Ga", "Ga", "Ga", "O", "O", "O", "O", "O", "O", "Ga", "Ga", "Ga", "Ga", "Ga", "O", "Ga", "O", "O", "O", "O", "O", "O", "O", "O", "O", "O", "O", "Ga", "Ga", "Ga", "Ga", "Ga", "Ga", "O", "O", "O", "O", "O", "O", "Ga", "Ga", "Ga", "Ga", "Ga", "Ga", "O", "O", "O", "O", "O", "O", "O", "O", "O", "O", "O", "O", "Ga", "Ga", "Ga", "Ga", "Ga", "Ga", "O", "O", "O", "O", "O", "O", "Ga", "Ga", "Ga", "Ga", "Ga", "Ga", "O", "O", "O", "O", "O", "O", "O", "O", "O", "O", "O", "Ga", "Ga", "O", "Ga", "Ga", "Ga", "Ga", "O", "O", "O", "O", "O", "O", "Ga", "Ga", "Ga", "Ga", "Ga", "O", "O", "O", "O", "O", "O", "Ga", "La", "O", "O", "La", "O", "Ga", "Ga", "O", "O", "La", "Ir", "Ir", "Ga", "La", "La", "Ir", "Ir", "Ir", "Ir", "Ir", "Ir", "La", "La", "Ir", "Ir", "La", "La", "Ir", "Ir", "Ir", "Ir", "Ir", "Ir", "La", "La", "Ir", "Ir", "La", "La"], "cartesian_positions_angstrom": [[-5.052, 0.669, -18.851], [-7.475, 1.808, -18.793], [-2.942, 4.918, -18.785], [-0.632, 3.48, -18.751], [-0.812, 0.735, -18.686], [-5.257, 3.567, -18.644], [-7.45, 3.789, -17.378], [-3.14, 2.228, -16.95], [-8.991, 2.06, -16.505], [-1.201, 5.106, -16.209], [-6.061, 0.392, -16.099], [-3.728, 0.412, -15.428], [-7.586, 2.955, -14.64], [-2.598, 3.414, -14.525], [-1.113, 2.214, -14.404], [-6.764, 4.606, -14.332], [-6.492, 1.562, -14.012], [-1.322, 0.383, -13.729], [-3.391, 5.264, -13.437], [-8.093, 0.191, -13.085], [-8.995, 2.861, -13.021], [-4.535, 4.228, -11.099], [-1.631, 4.259, -11.079], [-0.043, 2.947, -11.101], [-4.529, 1.629, -11.054], [-7.552, 4.278, -11.038], [-1.575, 1.644, -10.991], [-7.537, 1.562, -10.993], [-6.072, 2.898, -10.805], [-3.034, 2.888, -10.706], [-1.536, 0.028, -10.056], [-4.553, 0.023, -10.054], [-7.576, -0.002, -9.916], [-0.005, 2.929, -9.014], [-3.05, 0.036, -8.995], [-0.03, 0.041, -8.993], [-6.028, 0.035, -8.964], [-6.06, 2.915, -8.899], [-3.059, 2.917, -8.834], [-7.633, 2.926, -7.918], [-1.473, 2.928, -7.889], [-4.576, 2.933, -7.794], [-3.03, 5.738, -7.045], [-0.009, 5.746, -7.039], [-7.601, 4.536, -7.017], [-6.076, 5.741, -7.02], [-1.512, 4.527, -6.978], [-4.559, 4.54, -6.93], [-7.602, 1.348, -6.9], [-1.511, 1.344, -6.886], [-4.561, 1.332, -6.858], [-3.029, 0.16, -5.04], [0.006, 0.159, -5.042], [-6.092, 0.161, -5.036], [-3.038, 2.77, -4.931], [0.0, 2.77, -4.931], [-6.076, 2.77, -4.931], [-1.519, 1.561, -4.864], [-7.596, 1.561, -4.864], [-4.557, 1.561, -4.864], [-3.038, 4.38, -4.054], [0.0, 4.38, -4.054], [-6.076, 4.38, -4.054], [-1.519, 4.423, -3.02], [-7.596, 4.423, -3.02], [-4.557, 4.423, -3.02], [-1.519, 1.426, -2.931], [-7.596, 1.426, -2.931], [-4.557, 1.426, -2.931], [0.0, 1.469, -1.897], [-6.076, 1.469, -1.897], [-3.038, 1.469, -1.897], [-1.519, 4.288, -1.087], [-7.596, 4.288, -1.087], [-4.557, 4.288, -1.087], [0.0, 3.079, -1.02], [-6.076, 3.079, -1.02], [-3.038, 3.079, -1.02], [0.0, 5.69, -0.913], [-6.076, 5.69, -0.913], [-3.038, 5.69, -0.913], [-1.519, 4.504, 0.913], [-7.596, 4.504, 0.913], [-4.557, 4.504, 0.913], [-1.519, 1.308, 1.02], [-7.596, 1.308, 1.02], [-4.557, 1.308, 1.02], [0.0, 0.099, 1.087], [-6.076, 0.099, 1.087], [-3.038, 0.099, 1.087], [-1.519, 2.918, 1.897], [-7.596, 2.918, 1.897], [-4.557, 2.918, 1.897], [0.0, 2.961, 2.931], [-6.076, 2.961, 2.931], [-3.038, 2.961, 2.931], [0.0, 5.772, 3.02], [-6.076, 5.772, 3.02], [-3.038, 5.772, 3.02], [-7.596, 0.006, 4.054], [-4.557, 0.006, 4.054], [-1.519, 0.006, 4.054], [0.0, 2.826, 4.864], [-6.076, 2.826, 4.864], [-3.038, 2.826, 4.864], [-7.596, 1.616, 4.931], [-4.557, 1.616, 4.931], [-1.519, 1.616, 4.931], [-7.59, 4.228, 5.034], [-4.544, 4.228, 5.033], [-1.529, 4.23, 5.039], [-9.11, 3.059, 6.86], [-6.057, 3.048, 6.866], [-3.047, 3.044, 6.896], [-6.054, 5.692, 6.932], [-9.107, 5.664, 6.958], [-1.522, 4.464, 7.018], [-7.566, 4.475, 7.016], [-3.046, 5.676, 7.019], [-4.564, 4.46, 7.028], [-0.015, 1.471, 7.833], [-6.007, 1.465, 7.882], [-3.057, 1.474, 7.949], [-7.582, 1.467, 8.836], [-1.498, 1.499, 8.926], [-1.499, 4.347, 8.938], [-7.525, 4.349, 8.939], [-4.622, 4.36, 8.972], [-4.556, 1.487, 9.02], [-3.068, 4.412, 9.889], [-9.055, 4.389, 9.904], [-6.083, 4.339, 10.093], [-7.585, 1.483, 10.714], [-1.484, 1.526, 10.901], [-9.054, 2.801, 10.892], [-2.945, 0.13, 10.963], [-9.087, 0.125, 10.976], [-3.007, 2.911, 11.014], [-6.115, 2.74, 11.057], [-6.17, 0.116, 11.1], [-4.522, 1.502, 11.181], [-1.574, 4.437, 12.7], [-1.461, 1.669, 12.847], [-4.486, 1.238, 13.058], [-6.289, 5.408, 13.8], [-8.721, 3.95, 13.794], [-2.961, 1.415, 14.187], [-0.295, 2.197, 14.358], [-7.927, 1.042, 14.497], [-2.576, 5.313, 14.432], [-0.07, 5.038, 15.955], [-1.831, 2.252, 16.292], [-5.996, 4.673, 16.413], [-4.511, 2.427, 16.47], [-7.544, 2.059, 16.825], [-3.224, 5.23, 16.745], [-5.487, 0.816, 18.425], [-7.706, 5.087, 18.553], [-0.809, 3.552, 18.506], [-0.842, 0.84, 18.542], [-3.14, 2.183, 18.614], [-5.438, 3.609, 18.738], [-7.742, 2.173, 20.256], [-3.127, 5.074, 20.129], [-4.706, 2.103, 20.798], [-0.177, 5.12, 20.706], [-6.278, 5.054, 21.271], [-1.737, 2.184, 21.316], [-4.057, 0.576, 22.918], [-8.548, 3.667, 22.956], [-4.068, 3.695, 22.897], [-8.564, 0.665, 22.966], [-6.26, 2.122, 22.991], [-1.72, 5.037, 22.963], [-6.353, 5.014, 24.585], [-1.714, 2.093, 24.594], [-3.301, 4.947, 25.158], [-7.835, 2.164, 25.126], [-4.829, 2.081, 25.654], [-0.325, 5.004, 25.853]]}}], "notes_on_the_results": {"notes": ["in cell 1 one or more of the contact's atoms have at least four O neighbours, as in their oxide, which the mixed layer's thickness can miss; the barrier is that of this reacted interface", "at electron barriers under 0.31 eV the Fermi level is inside r²SCAN's own conduction band, whose electrons may hold the barrier up", "in its cell the two crystals have mixed, so the interface isn't abrupt: the barrier there is that of the mixed layer found, and not of the contact's own crystal and face, and the interface energy includes the heat of that reaction, as far as this thin cell and short search let it go", "the search could add or remove atoms at the chemical potentials given, as if from a reservoir, and the interface energy includes what that gained; had the two crystals been their only source, with pure elements left over, the same cells would give 0.09 J/m², or less if those elements reacted in turn", "the valence edge is the highest level on the k-mesh, without spin–orbit coupling, so the gap and the hole barrier may be a little over this method's converged values"]}, "run_times": ["structure search with the learned potential PET-MAD (180 atoms): 987 s on 16 vCPUs (AMD EPYC).", "r²SCAN relaxation (180 atoms): 277 s on 16 vCPUs (AMD EPYC).", "r²SCAN single point (180 atoms): 903 s on 60 vCPUs (Intel Xeon)."]}